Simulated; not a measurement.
{"formula": "RbNaTlF3", "space_group": "P2_1/m", "property": "refractive index and optical absorption", "method": {"name": "r²SCAN by independent particles, moved to HSE06's gap, without excitons, local fields, phonons or spin–orbit coupling", "program": "dft", "known_error": "In our tests on 54 crystals with direct gaps over 1.2 eV, it missed the refractive index measured below the gap by 3% on average, while Abbe numbers were about a quarter too high, and absorption near the edge was often only half the measured."}, "notes": ["If p, d or f levels of Tl form a band edge, spin–orbit coupling mixes them, which can shrink the spread between polarisations.", "The onsets share the error of HSE06's gap. In our tests on 150 semiconductors to which it gave 1 to 4 eV, HSE06 missed the measured gap by 0.3 eV on average, and was up to about 1 eV too narrow in ionic ones.", "In our tests on five halides of Tl or Pb, HSE06's gap with the coupling was 0.4 to 1.0 eV narrower than the measured one.", "Coordinates of k are in the reciprocal axes of the conventional cell.", "The remaining notes are on the crystal's structure and ground state.", "Without spin–orbit coupling, the gap in r²SCAN of a halide of Tl or Pb is typically about 10% too narrow.", "With spin–orbit coupling a gap in r²SCAN is usually too narrow, so it needn't be nearer the real one than the gap without."], "caution": "Some of these results are doubtful; see the notes after them.", "structure": {"cell": {"a": 7.231, "b": 3.493, "c": 9.989, "beta": 106.72}, "sites": [["Rb", "2e", 0.1814, 0.25, 0.1779], ["Na", "2e", 0.6685, 0.25, 0.0933], ["Tl", "2e", 0.317, 0.25, 0.592], ["F", "2e", 0.1282, 0.25, 0.8902], ["F", "2e", 0.5224, 0.25, 0.8598], ["F", "2e", 0.6525, 0.25, 0.5876]], "relaxed_in": "r²SCAN", "starting_structure": "a calculated one from the Alexandria database"}, "values": {"refractive_index_at_long_wavelengths": 1.65, "electronic_permittivity": 2.74, "refractive_index_at_589_nm": 1.7, "refractive_index_at_589_nm_by_polarisation": {"at 15° from a": 1.64, "at 32° from c": 1.65, "along b": 1.82}, "birefringence_at_long_wavelengths": 0.13, "birefringence_at_589_nm": 0.185, "abbe_number": 17, "onset_of_direct_absorption_at_1_per_μm_eV": 3.86, "onset_above_band_gap_eV": 0.02, "onset_of_direct_absorption_at_10_per_μm_eV": 3.88, "direct_absorption_at_589_nm_per_μm": 0, "efficiency_of_an_ideal_solar_cell_0.5_μm_thick_by_direct_absorption_percent": 0.1}, "ground_state": {"method": "r²SCAN", "program": "dft", "energy_above_hull_meV_per_atom": 59, "magnetic_order": "none"}, "notes_on_the_results": {"notes": ["Every transition is moved up by 0.49 eV, which makes the least direct gap 3.86 eV, as in HSE06. That is also its band gap, to within 0.02 eV.", "The transition across r²SCAN's least direct gap, at a point near k = (0.49, 0.49, 0.01), is allowed: its Kane energy 2|p|²/m is 3.01 eV, as a mean over polarisations. That is summed over the 2 transitions within about 0.03 eV of the lowest. Another strong transition lies only 0.04 eV higher, and isn't counted.", "Some polarisation reaches 1 per μm at 3.86 eV, and at 5.19 eV all of them do, a spread of 1.33 eV. The first polarisation lies along b and the last at 3° from c, 90° apart.", "Up to 11 eV, the mean ε₂, smoothed by 0.1 eV, has peaks of 2.8 at 4.0 eV, 2.1 at 6.9 eV and 2.3 at 8.0 eV.", "Spin–orbit coupling, which is left out, narrows the least direct gap by 0.15 eV, and may move the onsets by as much."]}, "run_times": {"this_property": ["HSE06 single point with band energies (12 atoms, 30 k-points, bands at 5 k-points): 20 s on 16 vCPUs (Intel Xeon).", "r²SCAN single point with independent-particle optics (12 atoms, 70 k-points, 99 bands, k·p interpolation between the k-points): 57 s on 4 vCPUs (Intel Xeon).", "r²SCAN single point with independent-particle optics (12 atoms, 70 k-points, 1 k-point for the optics, 23 empty bands): 20 s on 4 vCPUs (Intel Xeon).", "Together these used 10 vCPU-minutes."]}}